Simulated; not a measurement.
{"film": "amorphous In–Zn oxide (In:Zn = 1:1)", "defect": "an oxygen vacancy", "method": "Plane-wave PAW DFT in VASP 6.6.1, with the potentials In_d, Ga_d_GW, Zn, O and H, at 450 eV, in a periodic amorphous cell of about 72 metal atoms, made self-consistent at the one k-point (¼, ¼, ¼). Each run begins with a rough one in PBEsol, which in a charged cell gives a BRMIX warning, as it starts from neutral atoms. Every run is a single point at a structure that r²SCAN relaxed in our DFT code, in a cell that a learned potential had quenched. A defect's structure is a minimum from a search about one site. It needn't be the lowest there, nor its charge the stable one. The cell has one defect for about 100 O, and a uniform background cancels any charge. Its O are matched to the perfect film's by the least movement, which also names any vacant site, and a distance from the defect is from the nearest of that site and its H. r²SCAN and LAK are meta-GGAs, and HSE06 is a screened hybrid. A quadrupole coupling, as NMR sees it, is C_Q = eQV_zz/h, where V_zz is the largest principal value in size of the electric field gradient at the nucleus, with the atoms at rest and no spin. η is that tensor's asymmetry, from 0 to 1, and near 1 the sign of C_Q means little. Q is 2.85783 for ²H, −25.58 for ¹⁷O, 772 for ¹¹⁵In, 107 for ⁷¹Ga and 122 for ⁶⁷Zn, in mb (Pyykkö, Mol. Phys. 116, 1328, 2018), the last good to 8%. The cores are frozen, so their polarisation is left out. The atoms described are any H, any hydroxyl's O, the nearest metal to any H on metal and, where electrons are trapped, the nearby metal or pair of metals whose spheres gain most s electrons in r²SCAN. Beside an H, those must also match the metals that hold the electrons in our DFT code. If that leaves no O or no metal, the most changed one is added, which is that within 4 Å whose 1s level the defect moves most, up or down. In, Ga and Zn count as bonded to O within 2.65, 2.35 and 2.5 Å, and to H within 2.45, 2.2 and 2.25, and H to O within 1.3.", "film's_making": "The film is modelled by 7 cubic, periodic and stoichiometric cells of 162 atoms, with no surface and no hydrogen of their own. A learned potential cooled each from a melt, at 10 K/ps from 1,900 to 700 K, at no pressure. 5 more of this film's cells were dropped for beginning to crystallise. r²SCAN relaxed the cells to zero pressure, though a cube keeps a shear stress of about 1 GPa, and aged them: it put a vacancy (neutral, and +2) or a proton at each O, or a hydride beside each metal atom, relaxed, undid that and relaxed again, and kept any form that was over 0.04 eV lower with no O–O or metal–metal bond. A wider search can still find lower ones. A sputtered or ALD film isn't made so, and its structure may differ.", "known_errors": "Against PySCF's r²SCAN with all electrons in 11 small molecules, the gradients at In, Ga and Zn were on average 10 to 12% too small with the usual potentials, and 2 to 4% with semicore ones, which free the next s and p shells. With either they were about 4% too small at O, and 3% too large at H. In four cells of amorphous InGaZnO₄, semicore potentials raised In's by 10%, Ga's by 9% and Zn's by 4%. No value here is corrected for that. In five defects' cells with the usual potentials, a cutoff of 600 eV or four k-points moved an element's in r²SCAN by under 1% on average. No larger cell was tried, and no second code has repeated a film.", "lab_check": "Against seven measured couplings of Zn, Ga and O in crystalline oxides and hydroxides, r²SCAN's median miss was 20%, which misses our bar of 15%, LAK's 20% and HSE06's 18%. r²SCAN's were 20 to 26% too small at three Ga, 43% at the one Zn, and up to 17% too large at three O. With semicore potentials, which we tried afterwards, its median miss was 18%. We found none at In or H, or in a film.", "series": "Quadrupole couplings: oxygen vacancies in amorphous In–Zn oxide (In:Zn = 1:1)", "cell": {"name": "cell 4, site 139", "atoms_with_no_defect": "In36 Zn36 O90", "side_Å": 12.76, "film's_density_g/cm³": 6.32}, "charge": "+2", "metals_about_the_vacant_site_in_the_perfect_film": "InZn3", "atoms_within_4_Å_of_the_defect_or_described_below,_by_their_numbers_in_this_cell,_xyz_in_Å": "the vacant site: 0.00 0.00 0.00; O 120: 0.33 0.65 1.54; Zn 50: -1.64 0.49 1.06; Zn 46: 1.29 1.72 0.23; Zn 48: 0.10 -0.97 -2.27; In 11: 0.73 -1.35 2.06; O 135: -0.96 -2.32 1.16; O 158: -2.90 -0.23 -0.15; O 89: -1.17 2.05 -2.09; O 118: 1.27 -2.33 -1.97; O 124: -1.72 2.43 1.45; O 139: 1.42 0.34 -3.05; O 131: 3.12 1.26 0.33; Zn 47: -2.57 -2.19 0.17; O 151: 1.73 -2.79 0.91; O 79: -1.71 -0.98 -2.82; O 117: 0.74 3.39 -0.32; Zn 37: -0.15 2.24 2.73; In 25: -2.90 0.82 -1.98; O 98: -2.62 0.02 2.73; In 24: -1.45 3.49 -0.42; Zn 60: 0.22 1.80 -3.42; Zn 40: 3.16 0.65 -2.33", "nuclei": [{"nucleus": "¹⁷O of atom 120", "is": "the most changed O within 4 Å", "neighbours_(and_how_many_O_each_metal_has)": "Zn at 1.94 Å (3 O), Zn at 2.03 Å (4 O), Zn at 2.04 Å (4 O), In at 2.10 Å (5 O)", "from_the_defect_Å": 1.7, "in_the_perfect_film": "Zn at 1.91 Å (4 O), Zn at 2.02 Å (5 O), Zn at 2.06 Å (4 O), In at 2.23 Å (6 O)", "moved_from_there_Å": 1.23, "in_the_perfect_film_in_r²SCAN": {"C_Q_MHz": 2.97, "η": 0.24}, "C_Q_MHz": {"r²SCAN": -2.21, "LAK": -1.99, "HSE06": -2.4}, "η": {"r²SCAN": 0.66, "LAK": 0.8, "HSE06": 0.57}}, {"nucleus": "⁶⁷Zn of atom 46", "is": "the most changed metal within 4 Å", "neighbours": "O at 1.85, 1.89 and 1.94 Å; nearest metal Zn at 2.93 Å", "from_the_defect_Å": 2.16, "in_the_perfect_film": "O at 1.91, 1.95, 1.97 and 2.06 Å; nearest metal Zn at 2.89 Å", "moved_from_there_Å": 0.2, "in_the_perfect_film_in_r²SCAN": {"C_Q_MHz": 22.3, "η": 0.61}, "C_Q_MHz": {"r²SCAN": 52.4, "LAK": 53.4, "HSE06": 53.2}, "η": {"r²SCAN": 0.31, "LAK": 0.3, "HSE06": 0.34}}], "other_atoms_within_4_Å": {"columns": "the atom (and its neighbours), its distance from the defect in Å, C_Q in MHz in the perfect film in r²SCAN, the same here in r²SCAN, LAK and HSE06, and η here in r²SCAN", "rows": ["Zn 50 (4 O) 2.01 25.1 -21.0 -21.2 -22.0 0.22", "Zn 48 (3 O, was 4 O) 2.47 23.2 48.7 49.5 49.7 0.60", "In 11 (5 O, was 6 O) 2.57 128 189 187 200 0.24", "O 135 (InZn3) 2.77 -2.23 -2.45 -2.32 -2.57 0.58", "O 158 (In2Zn2, was In2Zn3) 2.92 3.04 3.41 3.19 3.53 0.40", "O 89 (In3Zn) 3.15 -2.38 -2.57 -2.46 -2.60 0.39", "O 118 (InZn2) 3.31 4.17 5.02 4.73 5.24 0.61", "O 124 (In2Zn2) 3.31 -2.09 -2.50 -2.37 -2.68 0.40", "O 139 (InZn3) 3.38 2.26 2.45 2.40 2.52 0.87", "O 131 (In2Zn2, was In2Zn3) 3.38 -1.66 -1.95 -1.82 -2.03 0.80", "Zn 47 (4 O) 3.38 -30.8 -27.6 -27.8 -29.1 0.56", "O 151 (In2Zn2) 3.41 2.28 2.46 2.28 2.61 0.65", "O 79 (In3Zn) 3.45 -1.37 -1.79 -1.71 -1.76 0.64", "O 117 (InZn2) 3.48 3.86 3.57 3.31 3.74 0.82", "Zn 37 (4 O) 3.53 17.8 17.7 18.1 18.0 0.64", "In 25 (6 O) 3.61 171 217 216 228 0.34", "O 98 (In2Zn2) 3.78 -1.07 -0.88 -0.79 -0.94 0.77", "In 24 (6 O) 3.80 -129 -137 -136 -143 0.10", "Zn 60 (4 O) 3.87 10.8 11.2 11.5 11.5 0.24", "Zn 40 (4 O) 3.98 27.2 42.2 43.1 42.8 0.24"]}, "run_times": ["r²SCAN ground state, with core levels and field gradients, in VASP, 2 runs (161 to 162 atoms): 439 to 483 s each on 16 vCPUs (Intel Xeon).", "LAK ground state, with core levels and field gradients, in VASP (161 atoms): 744 s on 16 vCPUs (AMD EPYC).", "HSE06 ground state, with core levels and field gradients, in VASP (161 atoms): 3,003 s on 16 vCPUs (AMD EPYC)."]}